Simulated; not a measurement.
{"material": "amorphous SiO₂/largely crystalline HfO₂ with an oxide layer of 75% Dy and 25% Y", "family": "dipole layers between amorphous silica and largely crystalline hafnia", "design": {"dopant": "Y", "codopant": "Dy", "share": 75}, "added_cations_1e14_per_cm2": {"Dy": 5.44, "Y": 1.81}, "method": "Learned potentials made this structure. NEP89 quenched the two films, and PET-MAD relaxed them, and then, with every mass set to 25 u, melted the middle of the stack at 5000 K, held it at 3200 K for 4.5 ps, cooled it to 1400 K in 9 ps and then to 100 K, and relaxed it. r²SCAN in our DFT code at 500 eV (PAW, Γ point, dipole correction) then relaxed it for up to 12 steps, towards 0.12 eV/Å. Atoms tagged 0 stayed where the potentials put them, and those tagged 2 moved as one body. The undoped stacks' and crystalline oxides' values were calculated beforehand in our DFT code, with the same PAW files. A threshold shift is the vacuum step of a blank, which is the same stack with a layer of HfO₂, less this stack's. The learned potential is poor for open 4f shells, so it melted Y in place of Dy, and only the DFT relaxation tells the two apart. There Dy is trivalent, with its 4f electrons held in the core, so their levels are left out of the gap.", "check_against_measurements": "This method missed its check: for six elements, differences between mean shifts were 0.32 V off, where 0.25 was allowed and predicting no change gives 0.44. That supports a large change's direction, and not its size. The other quantities are unchecked. Measured with Dy alone, in other stacks: about −0.25 V from a 1 nm cap, of which an unknown share reached the interface (Van Elshocht et al., Journal of Vacuum Science and Technology B 27, 209, 2009). Measured with Y alone, in other stacks: −0.14 V for 0.1 nm of its oxide, and −0.22 V for 0.7 nm (Zheng et al., IEEE Transactions on Electron Devices, 2022).", "limits": "There is no silicon channel, gate metal or fixed charge, and the layer was put at the interface by hand. The potentials have no explicit long-range electrostatics. PET-MAD's energies favour large dipoles more than r²SCAN's do, so it probably exaggerates differences between layers. The slab's free faces can set its gap. The melt's height is fixed by an assumed volume for each oxide, which the added thickness mostly repeats.", "note": "This is one small glass. Its step scatters from glass to glass by 0.6 to 1.2 V, depending on the layer, so only the mean of many is a prediction. A state's shares are as our DFT code divides it among the atoms, and another division would give other shares.", "caution": "Some of these results are doubtful; see the notes after them.", "zero_of_the_shifts": "The blank only adds HfO₂ to HfO₂, which should shift nothing, yet its vacuum step lies 0.26 ± 0.05 V from that of the stack with no layer, for an unknown cause. So the zero of these shifts is unsure by about that much, and those from the blank were mostly more negative than the measured ones.", "threshold_shift_of_all_cells_V": {"mean": -0.321, "standard_error": 0.068, "cells": 128, "mean_from_the_stack_with_no_layer": -0.056}, "r2SCAN": {"vacuum_step_hafnia_less_silica_eV": -2.493, "slab_gap_eV": 3.122, "highest_filled_state_shares": {"Si": 0.04, "O": 0.95, "Hf": 0.0, "Dy": 0.0, "Y": 0.01}, "lowest_empty_state_shares": {"Si": 0.0, "O": 0.49, "Hf": 0.5, "Dy": 0.01, "Y": 0.0}, "threshold_shift_V": 0.953, "largest_force_left_eV_per_angstrom": 0.109, "dopants": {"Dy": {"effective_coordination_number": 5.59, "oxygen_bond_angstrom": 2.267, "share_of_its_oxygens_on_Si": 0.52, "share_of_its_oxygens_on_Hf": 0.69}, "Y": {"effective_coordination_number": 4.91, "oxygen_bond_angstrom": 2.229, "share_of_its_oxygens_on_Si": 0.64, "share_of_its_oxygens_on_Hf": 0.36}}, "Si_O_Si_bridges": 39, "oxygens_on_one_Si": 18, "O_O_bonds": 0}, "structure_from_the_learned_potentials": {"cell_angstrom": [10.5, 10.5, 30.0], "elements": "Si O Si O O O O Si Si Si O Si Si O O O O O Si O O O Si Si O O Si O O Si Si O Si O O O O O Si O O Si O O O O O Si Si O O O O Si Si O O O O O O Si Si O O O O Si O Si O O O Hf Hf O Hf Hf O Hf Hf O O O O O O O O O Hf Hf Hf O O O O O O O Hf Hf Hf Hf O O O O Hf O O O Hf O O Hf O O O O O Hf O O O O O Hf O O O O Hf O Hf Hf Hf Hf O O O O O Hf Dy Dy O O Dy Y Dy O O O Dy O O O O Y O O Dy O", "tags": "11111001000011011001110101010110000100111000010100101100000111001011101122211121121121111122211112121112121211111212221211212212111211111211122111111111111111111111", "positions_angstrom": [[7.315, 5.755, 10.089], [0.539, 0.222, 12.566], [1.349, 3.899, 10.682], [5.062, 0.377, 15.493], [7.364, 0.116, 10.248], [4.228, 0.771, 6.249], [3.615, 0.023, 8.604], [10.281, 6.467, 10.404], [8.544, 1.323, 6.365], [1.654, 8.799, 6.869], [7.317, 7.693, 6.346], [6.32, 3.353, 6.401], [8.736, 5.3, 14.494], [7.336, 4.081, 9.947], [10.498, 6.438, 8.79], [0.13, 7.829, 11.179], [0.573, 5.228, 11.117], [3.289, 8.769, 6.7], [4.272, 9.977, 7.219], [6.303, 6.513, 11.043], [0.73, 2.587, 11.515], [9.355, 9.298, 15.484], [1.027, 1.058, 6.08], [5.984, 3.332, 9.417], [3.034, 5.487, 8.266], [5.429, 2.257, 10.52], [7.544, 6.204, 6.989], [3.668, 8.84, 13.511], [8.376, 9.32, 8.229], [4.331, 1.674, 16.164], [7.554, 2.803, 13.385], [3.107, 3.1, 7.375], [0.102, 6.146, 7.21], [7.594, 2.522, 5.816], [7.888, 10.376, 5.949], [8.172, 1.787, 12.239], [9.104, 5.886, 6.682], [1.35, 9.315, 8.411], [5.092, 1.921, 12.099], [9.814, 0.454, 10.153], [8.75, 6.134, 10.695], [2.081, 4.222, 7.91], [1.308, 1.248, 7.686], [0.946, 4.78, 6.903], [2.177, 1.953, 5.302], [2.934, 4.226, 10.779], [8.712, 1.345, 8.009], [7.469, 0.355, 11.847], [7.343, 9.203, 6.949], [6.665, 4.953, 6.408], [8.095, 9.708, 12.825], [1.139, 9.95, 5.822], [5.911, 0.451, 12.385], [3.662, 5.369, 9.798], [8.544, 0.18, 9.133], [5.803, 9.532, 7.341], [6.145, 2.661, 7.879], [0.892, 7.412, 6.561], [7.179, 6.339, 8.568], [8.251, 4.252, 13.375], [1.166, 3.585, 9.109], [0.508, 0.957, 11.135], [2.012, 0.276, 8.797], [4.918, 3.121, 5.564], [9.734, 6.43, 13.888], [10.025, 1.533, 5.72], [1.868, 0.696, 10.311], [2.846, 8.407, 14.771], [5.026, 4.618, 9.387], [3.613, 2.255, 6.075], [3.576, 6.768, 10.525], [5.221, 6.491, 13.717], [2.032, 9.653, 22.849], [9.038, 7.982, 23.979], [0.299, 5.545, 22.371], [3.508, 4.301, 18.535], [9.042, 2.565, 21.715], [0.985, 5.619, 14.787], [9.047, 4.556, 22.876], [3.497, 6.127, 17.82], [5.456, 7.912, 20.224], [7.288, 6.737, 24.107], [7.221, 6.585, 20.448], [7.198, 1.096, 21.521], [5.536, 1.59, 23.553], [2.094, 1.858, 19.776], [7.885, 9.087, 19.375], [7.609, 2.686, 18.212], [5.544, 10.001, 19.102], [4.846, 7.603, 18.363], [3.779, 0.254, 23.386], [7.28, 0.254, 23.398], [5.535, 7.99, 23.973], [3.894, 9.105, 20.814], [3.805, 3.688, 21.358], [5.391, 2.807, 16.42], [3.826, 1.209, 21.623], [3.79, 9.176, 24.689], [6.58, 8.552, 16.137], [9.038, 1.586, 23.569], [0.433, 0.336, 19.566], [5.807, 6.706, 15.468], [3.854, 0.515, 19.736], [3.798, 5.549, 22.369], [3.837, 6.493, 20.393], [2.037, 1.59, 23.551], [0.274, 3.589, 21.357], [2.027, 7.083, 22.172], [0.272, 5.806, 18.298], [2.334, 9.646, 15.771], [10.213, 9.488, 17.968], [1.735, 5.508, 16.7], [2.046, 2.672, 21.775], [5.549, 4.562, 22.866], [9.141, 1.343, 19.894], [0.277, 0.252, 23.396], [5.529, 7.082, 22.167], [3.788, 6.735, 24.11], [7.824, 2.086, 14.837], [0.284, 9.172, 24.698], [1.7, 4.232, 13.789], [7.26, 0.926, 19.209], [7.278, 9.175, 24.698], [2.894, 2.221, 15.659], [2.047, 4.56, 22.868], [0.289, 6.731, 24.116], [7.33, 3.663, 21.268], [7.303, 5.546, 22.369], [0.054, 6.097, 20.313], [7.767, 0.256, 17.235], [2.268, 9.833, 19.122], [5.537, 9.655, 22.837], [0.498, 10.339, 16.254], [0.226, 8.885, 20.506], [8.426, 8.826, 17.327], [9.036, 7.647, 20.213], [5.562, 2.684, 21.802], [2.034, 7.985, 23.978], [5.18, 5.471, 16.88], [1.852, 7.113, 18.634], [0.43, 1.04, 21.576], [9.041, 7.079, 22.171], [9.032, 9.649, 22.852], [2.166, 8.11, 20.354], [5.742, 3.767, 18.205], [10.146, 8.625, 13.017], [9.804, 4.556, 15.538], [1.482, 7.594, 14.38], [9.217, 2.608, 16.703], [7.179, 10.483, 14.898], [1.792, 2.087, 13.69], [9.134, 6.961, 18.172], [5.478, 2.05, 19.74], [7.603, 5.896, 15.43], [4.548, 9.406, 17.09], [0.125, 1.443, 15.211], [5.973, 2.939, 13.054], [0.476, 1.292, 17.708], [3.605, 1.811, 12.591], [4.803, 7.631, 11.968], [3.752, 7.568, 15.933], [0.07, 3.892, 18.12], [2.05, 2.886, 17.74], [3.82, 1.06, 17.668]]}, "structure_after_r2SCAN": {"cell_angstrom": [10.5, 10.5, 30.0], "elements": "Si O Si O O O O Si Si Si O Si Si O O O O O Si O O O Si Si O O Si O O Si Si O Si O O O O O Si O O Si O O O O O Si Si O O O O Si Si O O O O O O Si Si O O O O Si O Si O O O Hf Hf O Hf Hf O Hf Hf O O O O O O O O O Hf Hf Hf O O O O O O O Hf Hf Hf Hf O O O O Hf O O O Hf O O Hf O O O O O Hf O O O O O Hf O O O O Hf O Hf Hf Hf Hf O O O O O Hf Dy Dy O O Dy Y Dy O O O Dy O O O O Y O O Dy O", "tags": "11111001000011011001110101010110000100111000010100101100000111001011101122211121121121111122211112121112121211111212221211212212111211111211122111111111111111111111", "positions_angstrom": [[7.32, 5.756, 10.084], [0.545, 0.311, 12.556], [1.348, 3.966, 10.669], [5.022, 0.655, 15.349], [7.312, 0.196, 10.194], [4.228, 0.771, 6.249], [3.615, 0.023, 8.604], [10.27, 6.513, 10.386], [8.544, 1.323, 6.365], [1.654, 8.799, 6.869], [7.317, 7.693, 6.346], [6.32, 3.353, 6.401], [8.694, 5.516, 14.32], [7.326, 4.083, 9.958], [10.498, 6.438, 8.79], [0.074, 7.923, 11.087], [0.611, 5.314, 11.116], [3.289, 8.769, 6.7], [4.272, 9.977, 7.219], [6.317, 6.539, 11.03], [0.699, 2.65, 11.479], [9.33, 9.478, 15.325], [1.027, 1.058, 6.08], [5.976, 3.356, 9.389], [3.034, 5.487, 8.266], [5.378, 2.276, 10.457], [7.544, 6.204, 6.989], [3.723, 9.035, 13.364], [8.376, 9.32, 8.229], [4.293, 1.941, 16.029], [7.488, 3.017, 13.239], [3.107, 3.1, 7.375], [0.102, 6.146, 7.21], [7.594, 2.522, 5.816], [7.888, 10.376, 5.949], [8.123, 1.967, 12.128], [9.104, 5.886, 6.682], [1.35, 9.315, 8.411], [5.048, 2.031, 12.042], [9.782, 0.452, 10.19], [8.757, 6.116, 10.69], [2.081, 4.222, 7.91], [1.308, 1.248, 7.686], [0.946, 4.78, 6.903], [2.177, 1.953, 5.302], [2.941, 4.25, 10.77], [8.712, 1.345, 8.009], [7.447, 0.514, 11.771], [7.343, 9.203, 6.949], [6.665, 4.953, 6.408], [8.087, 9.87, 12.737], [1.139, 9.95, 5.822], [5.927, 0.613, 12.407], [3.667, 5.387, 9.784], [8.544, 0.18, 9.133], [5.803, 9.532, 7.341], [6.145, 2.661, 7.879], [0.892, 7.412, 6.561], [7.179, 6.339, 8.568], [8.155, 4.48, 13.215], [1.163, 3.609, 9.112], [0.498, 1.016, 11.112], [2.012, 0.276, 8.797], [4.918, 3.121, 5.564], [9.714, 6.606, 13.69], [10.025, 1.533, 5.72], [1.852, 0.728, 10.301], [2.817, 8.602, 14.565], [5.039, 4.656, 9.371], [3.613, 2.255, 6.075], [3.572, 6.795, 10.492], [5.153, 6.614, 13.613], [1.958, 9.908, 22.64], [8.964, 8.236, 23.77], [0.225, 5.8, 22.162], [3.446, 4.54, 18.325], [8.974, 2.81, 21.503], [0.957, 5.774, 14.556], [8.974, 4.81, 22.667], [3.421, 6.347, 17.57], [5.398, 8.179, 20.011], [7.215, 6.991, 23.898], [7.152, 6.826, 20.238], [7.131, 1.341, 21.319], [5.462, 1.844, 23.344], [2.029, 2.094, 19.586], [7.826, 9.323, 19.188], [7.553, 2.932, 18.056], [5.488, 10.233, 18.905], [4.698, 7.866, 18.198], [3.705, 0.509, 23.177], [7.206, 0.508, 23.189], [5.462, 8.245, 23.764], [3.834, 9.36, 20.632], [3.734, 3.94, 21.158], [5.339, 3.077, 16.32], [3.755, 1.466, 21.428], [3.717, 9.431, 24.48], [6.502, 8.822, 15.987], [8.965, 1.84, 23.36], [0.369, 0.562, 19.371], [5.783, 6.946, 15.319], [3.792, 0.756, 19.546], [3.725, 5.803, 22.16], [3.762, 6.746, 20.227], [1.964, 1.844, 23.342], [0.201, 3.839, 21.161], [1.953, 7.337, 21.963], [0.2, 6.032, 18.083], [2.279, 9.86, 15.536], [10.153, 9.714, 17.794], [1.672, 5.706, 16.482], [1.975, 2.922, 21.573], [5.475, 4.817, 22.657], [9.077, 1.574, 19.697], [0.204, 0.506, 23.187], [5.455, 7.336, 21.958], [3.714, 6.989, 23.901], [7.764, 2.332, 14.701], [0.21, 9.426, 24.489], [1.701, 4.362, 13.631], [7.199, 1.17, 19.004], [7.204, 9.429, 24.489], [2.854, 2.481, 15.526], [1.974, 4.814, 22.659], [0.215, 6.985, 23.907], [7.253, 3.914, 21.057], [7.23, 5.801, 22.16], [-0.022, 6.323, 20.1], [7.762, 0.519, 17.041], [2.206, 10.063, 18.925], [5.464, 9.909, 22.628], [0.447, 10.536, 16.076], [0.169, 9.11, 20.31], [8.369, 9.056, 17.129], [8.983, 7.881, 19.999], [5.486, 2.936, 21.604], [1.961, 8.24, 23.769], [5.197, 5.749, 16.774], [1.788, 7.318, 18.431], [0.354, 1.294, 21.376], [8.967, 7.333, 21.962], [8.958, 9.904, 22.643], [2.123, 8.336, 20.136], [5.706, 4.05, 18.091], [10.093, 8.764, 12.904], [9.754, 4.739, 15.338], [1.481, 7.757, 14.17], [9.163, 2.796, 16.535], [7.109, 10.724, 14.736], [1.76, 2.215, 13.597], [9.082, 7.205, 17.953], [5.405, 2.287, 19.551], [7.61, 6.211, 15.253], [4.455, 9.646, 16.893], [0.059, 1.643, 15.064], [5.904, 3.131, 12.921], [0.415, 1.508, 17.528], [3.571, 1.874, 12.535], [4.819, 7.741, 11.838], [3.695, 7.783, 15.763], [0.008, 4.121, 17.922], [1.984, 3.116, 17.555], [3.747, 1.288, 17.497]]}, "notes_on_the_results": {"known_limit": "Where our DFT code holds a lanthanide's 4f shell in the core, it uses pslibrary's PAW files with an added f projector. That projector was set by agreement with VASP, so a repeat in VASP isn't wholly independent. "}, "run_times": ["melt and quench of 2 cells with the learned potential PET-MAD, 64 runs (164 atoms): 2,912 to 4,964 s each on 4 vCPUs (AMD EPYC, Intel Xeon).", "r²SCAN relaxation in our DFT code, 128 runs (164 atoms): 131 to 1,145 s each on 16 vCPUs (AMD EPYC, Intel Xeon).", "HSE06 single point in our DFT code, 4 runs (164 atoms): 548 to 1,209 s each on 16 vCPUs (AMD EPYC, Intel Xeon)."]}